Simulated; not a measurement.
{"film": "amorphous In–Ga–Zn oxide (In:Ga:Zn = 2:2:1)", "defect": "one added F", "series": "Added F atoms in amorphous In–Ga–Zn oxide (In:Ga:Zn = 2:2:1), from site to site", "method": "Plane-wave PAW DFT in our DFT code, at the one k-point (¼, ¼, ¼) and at the film's own fixed lattice. r²SCAN found the structures, with the middle of a smooth cutoff at 330 eV in the searches and then at 540 eV. HSE06, DD-PBE0 and HISS are single points at those structures, at 510 eV. DD-PBE0 has 1/ε∞ = 0.278 of exact exchange, by the film's calculated ε∞, and HISS is a double range-separated hybrid. An even number of electrons was relaxed without spin, and then tested for a lower magnetic state in r²SCAN, but not in the hybrids. \"HSE06, relaxed\" is no single point, but has each structure converged again in HSE06. At each charge DFT relaxed starting structures about the site. Where a first round of those gave a form of the wanted sort, with an even number of electrons, a learned potential proposed more. The lowest form of that sort was taken, which needn't be the lowest in the cell. Where hops were searched, it then settled, step by step, into any lower minimum that it reaches with its charge kept, either over less than 0.2 eV or, if that minimum is no hop away, by a way no higher than its lowest hop. The film wasn't annealed about it. Only the ion F⁻ was searched, between the film's atoms or in the place of an O that it pushes out. The first starts lay within about 3.5 Å of the chosen O, and were followed wherever they relaxed to. A formation energy has the Fermi level at the same method's conduction edge, counts F from ½F₂ at rest, and has Kumagai and Oba's correction for a charge's images. The edges are from a 2×2×2 mesh through Γ. Electrons that spread over more than a quarter of the atoms are the band's, and give no value. Atoms' charges and spins, lengths and harmonic wavenumbers are r²SCAN's, the last with all but the defect's own atoms held. A free energy adds the ideal gases, those atoms' modes and an O₂'s spin states, less the chosen O's three modes for each O of the film that those atoms include or replace, and no other change in the film's vibrations or edges. To see whether the glass itself had relaxed, each of r²SCAN's forms was undone and relaxed, which can miss a gain. A form one hop away wasn't, and may include one. It's the end of a hop that was recorded, and others may end lower. In, Ga and Zn count as bonded to O, F or N within 2.65, 2.35 and 2.5 Å, and to Cl within 0.35 more. Two anions are bonded within 2.1 Å, or 2.3 with Cl. A metal's count of O leaves out an added O₂. Its bond to O is broken or made if it passes that length by 0.15 Å on both sides. Coordinates are in Å from the middle of the defect's anions, or from the O that has most of a lone hole, as are a form's distances to the chosen site and to other forms. The film's change leaves out any atom that is added or taken out, with its bonds.", "film's_making": "The film is modelled by 8 cubic, periodic and stoichiometric cells of 168 atoms, with no surface and no hydrogen of their own. A learned potential cooled each from a melt, at 10 K/ps from 1,900 to 700 K, at no pressure. r²SCAN relaxed the cells to zero pressure, though a cube keeps a shear stress of about 1 GPa, and aged them: it put a vacancy (neutral, and +2) or a proton at each O, or a hydride beside each metal atom, relaxed, undid that and relaxed again, and kept any form that was over 0.04 eV lower with no O–O or metal–metal bond. A wider search can still find lower ones. A sputtered or ALD film isn't made so, and its structure may differ.", "known_errors": "At 30 sites of ten such defects in three compositions, r²SCAN's search was repeated with up to twice the starts and other random shakes. Of their 55 forms, 51 kept their energy within 0.05 eV. The other four differed by 0.3 to 0.5 eV (20 to 35% of r²SCAN's mean gap), two each way, so a search can miss a lower form. In cells four times as large, relaxed again in r²SCAN at the lower cutoff and with no new search, 55 formation energies moved by 0.13 eV, and 39 levels by 0.12 (root mean squares; both about 9% of that gap). Those of charged added O, of two holes and of two trapped electrons moved by up to 0.5. At the same structures, 16 r²SCAN levels differed in VASP by 0.04 eV, and 47 formation energies by 0.08 (root mean squares; 3 and 6% of that gap).", "lab_check": "No energy or level of this defect in an amorphous film was compared with a measurement, so those and their trends with composition are unchecked. In crystals, the enthalpies of making ZnF₂ and GaF₃ from their metals' oxides and F₂, with O₂ given off, were compared with measured ones, at 298 K and with r²SCAN's harmonic modes. HSE06's were 2.5% off (0.05 eV for each F; a root mean square), within our bar of 0.2 eV, r²SCAN's and DD-PBE0's 3%, and HISS's 6%. HSE06's gap of amorphous InGaZnO₄ is 21% under measured ones, and DD-PBE0's and HISS's are 8 to 9% over.", "cell": {"atoms": "In28 Ga28 Zn14 O98", "side_Å": 12.98, "film's_density_g/cm³": 5.88}, "site": "cell 8, site 164, an O that was chosen at random, apart from its cell's others", "cell's_gap_eV": {"r²SCAN": 1.27, "HSE06": 2.41, "DD-PBE0": 3.39, "HISS": 3.33, "HSE06, relaxed": 2.46}, "calculated_static_permittivity_in_the_correction": 12.5, "charges": [{"charge": "−1", "starting_structures": "45", "it_is": "a fluoride ion", "its_anions": [{"atom": "F", "its_metals_(and_how_many_O_each_has)": "In at 2.13 Å (4 O), In at 2.16 Å (6 O)", "Bader_charge_e": -0.79}], "from_the_chosen_site_Å": 5.27, "film's_change": {"furthest_move": "O by 1.65 Å", "move_over_0.5_Å": "2 O", "bonds_broken": "1 In–O", "bonds_made": "1 Ga–O and 1 Zn–O"}, "atoms_within_3.5_Å_xyz": "F 0.00 0.00 0.00; In 0.41 1.14 -1.76; In 0.25 1.31 1.70; Ga 0.17 -2.21 1.18; O 1.60 2.10 -0.18; O -0.03 -0.95 2.50; O -1.35 -2.38 0.13; O 1.70 -2.19 0.14; O -1.34 2.34 0.74; O -1.66 1.09 -2.04; Ga -2.53 1.63 -0.44; O 2.23 0.17 -2.09; Zn 1.91 -1.83 -1.75; O 0.18 -1.77 -2.65; Ga -2.89 -1.56 0.65; O -3.37 0.02 -0.12", "its_own_atoms'_wavenumbers_cm⁻¹": [380, 344, 187], "of_which_the_images'_correction_in_r²SCAN_eV": 0.09, "to_add_for_a_free_energy_eV": {"against": "1 bar of F₂", "100 °C": 0.33}}], "note_on_the_runs": "A run of rough relaxations has up to four, with the time of all and the steps of the longest.", "run_times": ["rough r²SCAN relaxations of a search, in our DFT code, 13 runs (168 to 169 atoms): 76 to 1,271 s each on 4 vCPUs (AMD EPYC, Intel Xeon).", "relaxations with a learned potential, and not DFT (169 atoms): 4 s on one shared H100.", "r²SCAN relaxation and single point, in our DFT code, 2 runs (168 to 169 atoms): 204 to 337 s each on 8 vCPUs (AMD EPYC, Intel Xeon).", "single points in HSE06, DD-PBE0, HISS, with the search for lower states, in our DFT code (169 atoms): 60 s on one H100.", "HSE06 relaxation and single point, in our DFT code (169 atoms): 24 s on one H100.", "r²SCAN force constants by finite differences, in our DFT code, 2 runs (168 to 169 atoms): 266 to 625 s each on 8 vCPUs (AMD EPYC, Intel Xeon).", "the molecule F₂ in each method, with its modes, in our DFT code (2 atoms): 147 s on 8 vCPUs (AMD EPYC).", "rough r²SCAN relaxations of a search, in our DFT code (168 atoms): 38 s on 8 vCPUs (AMD EPYC).", "single points in HSE06, DD-PBE0, HISS, with the search for lower states, in our DFT code (168 atoms): 41 s on one H200.", "HSE06 relaxation and single point, in our DFT code (168 atoms): 28 s on one H200.", "single points in r²SCAN, HSE06, DD-PBE0, HISS, with the search for lower states, in our DFT code (168 atoms): 121 s on one H200.", "single points in HSE06, with the search for lower states, in our DFT code (168 atoms): 41 s on one H200."]}